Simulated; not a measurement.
{"formula": "CrFe2Rh2", "space_group": "C2/c", "property": "magnetic ground state among collinear orders", "method": {"name": "r²SCAN", "program": "dft", "known_error": "On metals of V to Ni other than oxides and halides in our tests, it told rightly whether a magnet has a net moment or is an antiferromagnet in 82 of 96, made strong magnets' net moments 14% too large on average, and gave moments to 13 of 22 that have no magnetic order. Its competing phases and elements may have used any of our builds. Put on one zero, their energies agreed within 0.13 meV per atom in nine of ten, but about one magnetic run in fifty ended in another state."}, "notes": ["The moments are spins alone, and a site's is that within a sphere whose radius is about 0.4 of its atom's shortest bond.", "Moments that are too large can reverse the polarisation's sign, as they do in iron.", "r²SCAN puts the magnetic metals Cr, Fe and Co too low in energy beside many of their compounds, so one that has been made can seem unstable, most of all where that element is among its competing phases.", "In our tests r²SCAN made most magnetic metals' net moments too large, a few by over half. A weak moment can be several times too large, and even a large one may not be real."], "caution": "Some of these results are doubtful; see the notes after them.", "values": {"magnetic_order": "ferrimagnetic", "kind_of_order_is_decided_in_this_method": true, "net_moment_μB_per_formula_unit": 3.75, "magnetisation_T": 0.66, "site_moments_μB": {"Cr": -2.97, "Fe": 3.11, "Rh": 0.51}, "spin_polarisation_at_fermi_level_percent": -31, "list_of_orders": [{"order": "the ground state's order (spins opposed in none of the Fe–Fe pairs at 2.59 Å, none at 2.62 Å and all of the Cr–Fe pairs at 2.64 Å)", "energy_meV_per_magnetic_atom": 0}, {"order": "spins opposed in all of the Fe–Fe pairs at 2.59 Å, none at 2.62 Å and all of the Cr–Fe pairs at 2.64 Å", "energy_meV_per_magnetic_atom": 41}, {"order": "spins opposed in half of the Fe–Fe pairs at 2.59 Å, none at 2.62 Å and all of the Cr–Fe pairs at 2.64 Å", "energy_meV_per_magnetic_atom": 100}]}, "structure": {"cell": {"a": 8.904, "b": 4.655, "c": 6.907, "beta": 112.8}, "sites": [["Cr", "4e", 0, 0.1667, 0.25], ["Fe", "8f", 0.1028, 0.3439, 0.9516], ["Rh", "8f", 0.1945, 0.1628, 0.6501]], "relaxed_in": "r²SCAN", "starting_structure": "a calculated one from the Alexandria database"}, "ground_state": {"method": "r²SCAN", "program": "dft", "energy_above_hull_meV_per_atom": 111}, "notes_on_the_results": {"notes": ["By their coarse meshes of k-points, the list's energies can be several meV off.", "The polarisation is averaged over about 0.1 eV, and is negative since it favours the minority spin.", "Spins are parallel out to 2.62 Å, and opposed in all of the Cr–Fe pairs at 2.64 Å and in none of the Fe–Fe pairs at 2.68 Å.", "This is the lowest state found from 22 collinear starts. The list's distances and energies, per Cr or Fe atom, are from rougher runs with fewer k-points, on the structure relaxed from parallel spins. Some spins of a parallel start turned over by themselves, so there is no relaxed parallel state to compare with. The list leaves out further states, from +127 up."]}}